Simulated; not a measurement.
{"formula": "SrPd2P2", "space_group": "I4/mmm", "property": "plasma frequency and Fermi velocity", "method": {"name": "r²SCAN", "program": "The DFT code and BoltzTraP2 26.3.1", "known_error": "In our tests on 28 metals, its plasma frequencies missed the measured ones by 13% in the median and were mostly too high, most of all in the magnets Fe and FeSn, at 1.7 and 2.6 times the measured."}, "notes": ["BoltzTraP2 interpolated the bands from 210 irreducible k-points. The sums over the Fermi surface are at 300 K, without spin–orbit coupling. The plasma frequency is Drude's, unscreened. All electrons are taken to have one mean free path λ, which isn't calculated. Correlations that make electrons heavier are left out."], "caution": "The crystal's structure or ground state is in some doubt; see the notes after the results.", "structure": {"cell": {"a": 4.25, "c": 9.768}, "sites": [["Sr", "2a", 0, 0, 0], ["Pd", "4d", 0, 0.5, 0.25], ["P", "4e", 0, 0, 0.3862]], "relaxed_in": "r²SCAN", "starting_structure": "a measured one from the Crystallography Open Database"}, "values": {"plasma_frequency_eV": 4.97, "rms_fermi_velocity_1e5_m_per_s": 6.85, "resistivity_times_mean_free_path_1e-16_ohm_m2": 13.8, "lowest_plasma_frequency_eV": 4.4, "highest_plasma_frequency_eV": 5.95, "resistivity_times_mean_free_path_along_best_axis_1e-16_ohm_m2": 10.1, "resistivity_times_mean_free_path_along_worst_axis_1e-16_ohm_m2": 16.7}, "ground_state": {"method": "r²SCAN", "program": "dft", "energy_above_hull_meV_per_atom": 6, "magnetic_order": "none"}, "notes_on_the_results": {"notes": ["The plasma frequency is 4.40 eV in the ab plane and 5.95 along c, with a root mean square of 4.97.", "The resistivity times λ is 16.7 × 10⁻¹⁶ Ω m² in the ab plane and 10.1 along c, with a harmonic mean of 13.8.", "The remaining notes are on the crystal's structure and ground state.", "Learned potentials relaxed some other structures of this formula and put them higher, and DFT didn't calculate them, so one may still be lower."]}, "run_times": {"this_property": ["r²SCAN single point with band energies, 3 runs (5 atoms, 512 k-points): from 8 s (bands at 320 k-points) to 18 s (bands at 210 k-points) on 4 vCPUs (AMD EPYC), summing to 40 s.", "BoltzTraP2, band interpolation and Boltzmann transport, 2 runs (5 atoms, 3 bands): 6 s (89 irreducible k-points) and 7 s (210 irreducible k-points) on 4 vCPUs (Intel Xeon).", "Together these used 3.5 vCPU-minutes."]}}